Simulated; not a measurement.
{"formula": "Co6Ge2Si", "space_group": "Amm2", "property": "electric field gradients and quadrupole couplings", "method": {"name": "r²SCAN", "program": "dft", "known_error": "In our tests on 74 crystals, none a known magnet or with a U, 83 quadrupole couplings lay typically 10% from the measured ones, but small ones can be far off, and in four salts with nearly degenerate d orbitals Fe's Mössbauer splittings were mostly 1.6 to 3 times too large."}, "notes": ["The gradients are for atoms at rest. Vzz is the tensor's principal value of largest size. A coupling is the size of eQVzz/h, for the isotope's tabulated quadrupole moment Q (Stone, IAEA, INDC(NDS)-0833, 2021). A site's number counts its element's sites in the structure's order.", "The gradients are those of the magnetic state, whose order, uneven filling of the orbitals or slight distortion can give a site a gradient or an asymmetry that the structure's symmetry forbids. Where it makes a site's atoms differ, the largest is given. An NQR line leaves out the hyperfine field of that order, which would split it.", "The remaining notes are on the crystal's structure and ground state.", "r²SCAN puts the magnetic metals Cr, Fe and Co too low in energy beside many of their compounds, so one that has been made can seem unstable, most of all where that element is among its competing phases.", "r²SCAN can give a metal moments that are too large, or that the real one lacks, and can choose the wrong order."], "caution": "Some of these results are doubtful; see the notes after them.", "structure": {"cell": {"a": 2.722, "b": 11.279, "c": 6.668}, "sites": [["Co", "2a", 0, 0, 0], ["Co", "2b", 0.5, 0, 0.3145], ["Co", "4d", 0, 0.1255, 0.5405], ["Co", "4e", 0.5, 0.1831, 0.8803], ["Ge", "4d", 0, 0.1796, 0.1881], ["Si", "2b", 0.5, 0, 0.7184]], "relaxed_in": "r²SCAN", "starting_structure": "a calculated one from the Open Quantum Materials Database"}, "values": {"sites": {"Co1": {"Vzz_1e21_V_per_m2": 4.72, "asymmetry": 0.72, "Vzz_axis": "along a", "isotope": "59Co", "quadrupole_coupling_size_MHz": 47.9, "highest_NQR_line_MHz": 9.71}, "Co2": {"Vzz_1e21_V_per_m2": -3.41, "asymmetry": 0.97, "Vzz_axis": "along b", "isotope": "59Co", "quadrupole_coupling_size_MHz": 34.6, "highest_NQR_line_MHz": 6.67}, "Co3": {"Vzz_1e21_V_per_m2": -2.1, "asymmetry": 0.73, "Vzz_axis": "at 46° to its shortest bond (to Si)", "isotope": "59Co", "quadrupole_coupling_size_MHz": 21.4, "highest_NQR_line_MHz": 4.32}, "Co4": {"Vzz_1e21_V_per_m2": 3.72, "asymmetry": 0.79, "Vzz_axis": "along a", "isotope": "59Co", "quadrupole_coupling_size_MHz": 37.7, "highest_NQR_line_MHz": 7.55}, "Ge": {"Vzz_1e21_V_per_m2": 10.9, "asymmetry": 0.53, "isotope": "73Ge", "quadrupole_coupling_size_MHz": 51.7, "highest_NQR_line_MHz": 8.41}, "Si": {"Vzz_1e21_V_per_m2": 2.92, "asymmetry": 0.14}}}, "ground_state": {"method": "r²SCAN", "program": "dft", "energy_above_hull_meV_per_atom": 99, "magnetic_order": "antiferromagnetic", "kind_of_order_is_decided_in_this_method": false}, "notes_on_the_results": {"notes": ["By Löwdin's projections, Co1's d orbitals hold 7.94 electrons, and dxy + dx²−y² − (dxz + dyz)/2 − dz² is +0.21, with z along the axis of Vzz; Co2's d orbitals hold 7.77 electrons, and dxy + dx²−y² − (dxz + dyz)/2 − dz² is −0.23, with z along the axis of Vzz; Co4's d orbitals hold 7.98 electrons, and dxy + dx²−y² − (dxz + dyz)/2 − dz² is +0.16, with z along the axis of Vzz. These counts move charge from anions to cations, so they compare only between sites with like neighbours, and to about 0.03 electron. A positive imbalance makes Vzz more positive, but uneven p orbitals, which aren't counted, often outweigh it.", "At Ge and Si, a coarser mesh of k-points may change the gradient by up to a quarter, or by 0.04 × 10²¹ V/m² where it is small.", "Where the asymmetry is near 1, Vzz's sign and axis say little.", "The remaining notes are on the crystal's structure and ground state.", "The crystal's relaxation began in space group P-62m with 9 atoms in the primitive cell, and didn't keep that symmetry.", "The magnetic order is undecided, since the lowest states are too close to rank with confidence."]}, "run_times": {"this_property": ["r²SCAN single point with electric field gradients, 2 runs (18 atoms, spin-polarised): 87 s (468 k-points) and 2.5 min (896 k-points) on 16 vCPUs (AMD EPYC).", "r²SCAN single point (18 atoms, 576 k-points, spin-polarised): 2.2 min on 16 vCPUs (AMD EPYC).", "Together these used 1.7 vCPU-hours."]}}